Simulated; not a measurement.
{"material": "amorphous Ti₁O₁.₇₁N₀.₁₉ on Ge₇Sn", "family": "amorphous insulators on silicon, germanium and other cubic channels", "design": {"channel": "Ge7Sn", "host": "Ti", "guest": null, "share": 0.5, "nitrogen": 0.1}, "what": "one periodic stack of amorphous Ti₁O₁.₇₁N₀.₁₉ and Ge₇Sn(001), with two interfaces", "formula": "Sn12Ti46Ge76N10O93", "method": "A stack is periodic, with two abrupt interfaces on Ge₇Sn(001), and has no native oxide, interlayer, hydrogen or fixed charge. The insulator has just enough extra anions to take the electrons of the faces' cut bonds. The channel is an unstrained, ordered cell of eight atoms, and not a random alloy. The insulator was melted and quenched between the faces by the learned potential PET-MAD, with every mass set to 25 u, under restraints that keep the channel whole, its back bonds free of anions, the anions apart and the film unpolarised. Then r²SCAN relaxed it for up to about eight steps at one k-point, with the channel's inner planes held, and lined up the two sides by the potentials at their atoms. The insulator's edges are medians over 6 cells of the glass alone, which PET-MAD quenched and r²SCAN relaxed. They are from PBE0 with 1/ε∞ of exact exchange, in one snapshot of PET-MAD's zero-point and 300 K vibrations. The channel's edges are HSE06's at r²SCAN's lattice, with the valence edge raised as spin–orbit coupling raises r²SCAN's. The code is our DFT code, but for the channel's lattice and spin–orbit shift and the glass's ε∞, which are VASP's.", "check_against_measurements": {"summary": "This method failed its check, against internal photoemission from one group on 12 channels and photoemission from seven groups on silicon. Between channels, a change in the insulator's conduction edge over the channel's valence edge was 0.68 eV off (root mean square), where 0.5 was allowed and predicting no change gives 0.70. A change of insulator was 0.69 eV off for electrons, against 0.64, and 0.87 for holes, against 0.92. Without silica, both were about twice as far off as predicting no change. Against internal photoemission, the conduction edges of insulators other than silica lay 0.5 eV too low on silicon, on average, and 0.5 eV too high on germanium. Barriers for holes were 0.7 eV too high on average, and Al₂O₃'s and HfO₂'s on silicon 0.9 to 2.3 eV too high. Nine of the alloy channels weren't compared, SiGe among them. The channel's gap, which the barrier for electrons subtracts, is unchecked, as are the density, the permittivity and the bonds.", "properties": {}}, "caveats": ["The potential feels no long-range field, and it sets where the ions near the interface end up, and so the interface's dipole. Melting eight pairs again in r²SCAN moved their mean barriers by up to 0.7 eV, and the standard errors leave that out.", "A stack has a gap if r²SCAN gives it over 0.3 eV at its one k-point. The others are averaged in, and the mean is unsound if they are the majority.", "By our own rule, a cell is partly crystallised if its cations' strongest Bragg peak is over half a perfect crystal's. Glassy ones have 0.15 to 0.4 of it, and some lie between.", "The hybrid's gaps of these glasses can miss those of real films by about 2 eV either way. Silica's is 9.9 eV against a measured 8.9 (Afanas'ev and Stesmans, 2000)."], "caution": "Some of these results are doubtful; see the notes after them.", "this_stack": {"electron_barrier_ev": 1.182, "hole_barrier_ev": 2.708, "r2scan_gap_at_one_k_point_ev": 0.654}, "mean_of_all_stacks": {"electron_barrier_ev": 1.299, "hole_barrier_ev": 2.593, "percent_with_a_gap": 80.0}, "partly_crystallised": false, "strongest_bragg_peak_of_the_cations": 0.314, "mean_atom_of_the_channel_faces": {"bonds_to_insulator_anions": 2.188, "bonds_to_insulator_cations": 0.125, "bonds_along_the_face": 0.0, "share_with_under_four_bonds": 0.062}, "largest_force_left_ev_angstrom": 0.329, "quench_ps": 14.1, "structure_from_learned_potential": {"lattice_angstrom": [[11.592, 0.0, 0.0], [0.0, 11.592, 0.0], [0.0, 0.0, 30.708]], "sites_fractional": [["Ge", 0.0214, 0.9792, 0.4764], ["Ge", 0.2732, 0.291, 0.469], ["Ge", 0.022, 0.5056, 0.4664], ["Ge", 0.2196, 0.7069, 0.4778], ["Ge", 0.5186, 0.9828, 0.4814], ["Ge", 0.8152, 0.3094, 0.4694], ["Ge", 0.5113, 0.4043, 0.5017], ["Ge", 0.7267, 0.751, 0.4749], ["Ge", 0.1339, 0.3809, 0.419], ["Sn", 0.3814, 0.1178, 0.4326], ["Ge", 0.1304, 0.8553, 0.4256], ["Sn", 0.3964, 0.6014, 0.4361], ["Ge", 0.6332, 0.381, 0.4299], ["Sn", 0.8913, 0.1218, 0.4303], ["Ge", 0.6234, 0.8782, 0.4239], ["Sn", 0.8748, 0.6345, 0.427], ["Ge", 0.0063, 0.2529, 0.3772], ["Ge", 0.2486, 0.994, 0.3807], ["Ge", 0.0031, 0.7544, 0.3759], ["Ge", 0.2576, 0.5071, 0.3768], ["Ge", 0.5068, 0.251, 0.3812], ["Ge", 0.7507, 0.0023, 0.3795], ["Ge", 0.4989, 0.7499, 0.3796], ["Ge", 0.7458, 0.5036, 0.3784], ["Ge", 0.125, 0.125, 0.3319], ["Ge", 0.375, 0.375, 0.3319], ["Ge", 0.125, 0.625, 0.3319], ["Ge", 0.375, 0.875, 0.3319], ["Ge", 0.625, 0.125, 0.3319], ["Ge", 0.875, 0.375, 0.3319], ["Ge", 0.625, 0.625, 0.3319], ["Ge", 0.875, 0.875, 0.3319], ["Ge", 0.0041, 0.9959, 0.2862], ["Ge", 0.2459, 0.2541, 0.2862], ["Ge", 0.0041, 0.4959, 0.2862], ["Ge", 0.2459, 0.7541, 0.2862], ["Ge", 0.5041, 0.9959, 0.2862], ["Ge", 0.7459, 0.2541, 0.2862], ["Ge", 0.5041, 0.4959, 0.2862], ["Ge", 0.7459, 0.7541, 0.2862], ["Ge", 0.125, 0.375, 0.2375], ["Sn", 0.375, 0.125, 0.2375], ["Ge", 0.125, 0.875, 0.2375], ["Sn", 0.375, 0.625, 0.2375], ["Ge", 0.625, 0.375, 0.2375], ["Sn", 0.875, 0.125, 0.2375], ["Ge", 0.625, 0.875, 0.2375], ["Sn", 0.875, 0.625, 0.2375], ["Ge", 0.0041, 0.2541, 0.1887], ["Ge", 0.2459, 0.9959, 0.1887], ["Ge", 0.0041, 0.7541, 0.1887], ["Ge", 0.2459, 0.4959, 0.1887], ["Ge", 0.5041, 0.2541, 0.1887], ["Ge", 0.7459, 0.9959, 0.1887], ["Ge", 0.5041, 0.7541, 0.1887], ["Ge", 0.7459, 0.4959, 0.1887], ["Ge", 0.125, 0.125, 0.1431], ["Ge", 0.375, 0.375, 0.1431], ["Ge", 0.125, 0.625, 0.1431], ["Ge", 0.375, 0.875, 0.1431], ["Ge", 0.625, 0.125, 0.1431], ["Ge", 0.875, 0.375, 0.1431], ["Ge", 0.625, 0.625, 0.1431], ["Ge", 0.875, 0.875, 0.1431], ["Ge", 0.9984, 0.9986, 0.0964], ["Ge", 0.2498, 0.2498, 0.0957], ["Ge", 0.002, 0.4931, 0.0959], ["Ge", 0.2525, 0.7508, 0.1006], ["Ge", 0.5035, 0.9933, 0.0953], ["Ge", 0.7468, 0.2534, 0.0946], ["Ge", 0.5048, 0.4944, 0.0962], ["Ge", 0.7452, 0.7562, 0.094], ["Ge", 0.1211, 0.3662, 0.0476], ["Sn", 0.3934, 0.1363, 0.0442], ["Ge", 0.135, 0.8757, 0.0559], ["Sn", 0.3957, 0.6461, 0.049], ["Ge", 0.6206, 0.3709, 0.0454], ["Sn", 0.8745, 0.1274, 0.0423], ["Ge", 0.6202, 0.8738, 0.042], ["Sn", 0.8717, 0.6195, 0.0456], ["Ge", 0.0343, 0.2245, 0.9911], ["Ge", 0.2384, 0.0046, 0.0049], ["Ge", 0.0438, 0.7291, 0.0088], ["Ge", 0.2382, 0.5144, 0.0115], ["Ge", 0.5235, 0.2521, 0.9813], ["Ge", 0.7144, 0.0292, 0.993], ["Ge", 0.5449, 0.7234, 0.9796], ["Ge", 0.7338, 0.4991, 0.9947], ["O", 0.9045, 0.2065, 0.7692], ["Ti", 0.8431, 0.8447, 0.7403], ["Ti", 0.6476, 0.0076, 0.7971], ["O", 0.3087, 0.8214, 0.6274], ["Ti", 0.2173, 0.6606, 0.645], ["O", 0.3208, 0.4552, 0.7299], ["O", 0.0181, 0.2485, 0.9342], ["O", 0.7609, 0.7227, 0.7775], ["Ti", 0.2827, 0.3162, 0.7511], ["O", 0.7691, 0.3162, 0.6868], ["N", 0.9179, 0.7643, 0.5999], ["O", 0.8538, 0.8775, 0.6795], ["O", 0.9528, 0.9779, 0.5995], ["O", 0.1662, 0.7808, 0.7867], ["Ti", 0.2245, 0.0674, 0.6981], ["O", 0.4153, 0.0105, 0.8889], ["O", 0.3999, 0.2066, 0.9484], ["O", 0.7348, 0.7752, 0.5336], ["Ti", 0.8538, 0.6214, 0.6062], ["O", 0.5149, 0.5066, 0.5463], ["O", 0.9184, 0.9163, 0.512], ["O", 0.5884, 0.6865, 0.8236], ["Ti", 0.1977, 0.1239, 0.55], ["O", 0.6334, 0.5991, 0.9718], ["O", 0.721, 0.6317, 0.641], ["O", 0.2665, 0.2004, 0.6071], ["O", 0.6244, 0.1393, 0.9704], ["O", 0.0238, 0.7843, 0.954], ["Ti", 0.5811, 0.3871, 0.8833], ["N", 0.3094, 0.2314, 0.6957], ["Ti", 0.6419, 0.1874, 0.5427], ["O", 0.3292, 0.5969, 0.8025], ["O", 0.3571, 0.2263, 0.793], ["O", 0.4109, 0.6784, 0.9536], ["N", 0.9448, 0.3493, 0.8502], ["O", 0.8101, 0.431, 0.9509], ["O", 0.5627, 0.362, 0.9395], ["Ti", 0.392, 0.8646, 0.6758], ["Ti", 0.8488, 0.8816, 0.5653], ["Ti", 0.9793, 0.8717, 0.6419], ["O", 0.6735, 0.1456, 0.8243], ["O", 0.9549, 0.449, 0.7565], ["Ti", 0.5325, 0.3674, 0.6409], ["O", 0.4725, 0.8921, 0.5242], ["Ti", 0.8694, 0.5943, 0.7608], ["Ti", 0.3659, 0.6071, 0.7183], ["O", 0.3885, 0.4072, 0.6184], ["Ti", 0.0132, 0.0831, 0.7685], ["O", 0.2375, 0.2567, 0.5227], ["O", 0.6674, 0.4001, 0.6176], ["O", 0.6897, 0.1557, 0.5965], ["O", 0.0698, 0.0947, 0.8236], ["O", 0.1036, 0.0492, 0.6594], ["Ti", 0.6197, 0.641, 0.5466], ["N", 0.1615, 0.1248, 0.7501], ["Ti", 0.6814, 0.9052, 0.6594], ["Ti", 0.5504, 0.2353, 0.7972], ["O", 0.7108, 0.5386, 0.8787], ["N", 0.5444, 0.1011, 0.7614], ["O", 0.2967, 0.9992, 0.5656], ["O", 0.2184, 0.6694, 0.7128], ["O", 0.44, 0.765, 0.7219], ["O", 0.6081, 0.9431, 0.8549], ["Ti", 0.0406, 0.4337, 0.8094], ["Ti", 0.4701, 0.5762, 0.8222], ["O", 0.2312, 0.9062, 0.7127], ["O", 0.5193, 0.5912, 0.7558], ["Ti", 0.7277, 0.4919, 0.6691], ["Ti", 0.5804, 0.7548, 0.758], ["O", 0.9718, 0.5209, 0.5789], ["O", 0.7866, 0.7803, 0.8749], ["O", 0.5006, 0.7001, 0.5794], ["O", 0.1558, 0.3456, 0.787], ["O", 0.0892, 0.2937, 0.6494], ["Ti", 0.0142, 0.1534, 0.6268], ["O", 0.6329, 0.0657, 0.5066], ["O", 0.6108, 0.6463, 0.4878], ["O", 0.2401, 0.9174, 0.9567], ["O", 0.3174, 0.9915, 0.8124], ["N", 0.1298, 0.7721, 0.8801], ["O", 0.1298, 0.1055, 0.9905], ["O", 0.7279, 0.914, 0.6035], ["O", 0.3678, 0.4134, 0.4801], ["Ti", 0.8468, 0.454, 0.8935], ["Ti", 0.3853, 0.1609, 0.8932], ["O", 0.9563, 0.7164, 0.7378], ["Ti", 0.7439, 0.6627, 0.8414], ["O", 0.2525, 0.7888, 0.5253], ["O", 0.6736, 0.0506, 0.6812], ["Ti", 0.8283, 0.3388, 0.7422], ["O", 0.5139, 0.2739, 0.534], ["O", 0.0562, 0.1568, 0.5711], ["O", 0.2669, 0.6199, 0.5861], ["Ti", 0.4311, 0.9069, 0.8422], ["N", 0.7065, 0.3245, 0.7793], ["O", 0.5394, 0.4312, 0.8118], ["O", 0.9148, 0.3212, 0.5982], ["O", 0.3923, 0.0275, 0.6885], ["N", 0.9238, 0.4075, 0.4974], ["Ti", 0.8169, 0.2495, 0.8329], ["O", 0.5662, 0.4648, 0.6862], ["O", 0.8741, 0.1316, 0.8658], ["O", 0.8968, 0.5162, 0.656], ["O", 0.4978, 0.2539, 0.8629], ["O", 0.1063, 0.5698, 0.8239], ["Ti", 0.2106, 0.6914, 0.8318], ["O", 0.9606, 0.5643, 0.9044], ["Ti", 0.4051, 0.5734, 0.5973], ["O", 0.4658, 0.5158, 0.881], ["O", 0.7871, 0.9617, 0.7756], ["O", 0.318, 0.4517, 0.9673], ["Ti", 0.02, 0.1602, 0.8835], ["O", 0.1352, 0.6147, 0.9816], ["Ti", 0.6905, 0.8849, 0.902], ["O", 0.5029, 0.3091, 0.7409], ["O", 0.5302, 0.8815, 0.7866], ["O", 0.5886, 0.8087, 0.9336], ["Ti", 0.5983, 0.4408, 0.7513], ["O", 0.6766, 0.819, 0.7162], ["O", 0.5293, 0.8729, 0.65], ["Ti", 0.7301, 0.1781, 0.653], ["O", 0.0936, 0.7759, 0.6626], ["O", 0.1391, 0.0468, 0.5019], ["Ti", 0.2581, 0.3102, 0.643], ["N", 0.3735, 0.6129, 0.6579], ["O", 0.868, 0.5718, 0.8197], ["Ti", 0.0132, 0.4349, 0.629], ["Ti", 0.3621, 0.5533, 0.9253], ["O", 0.1146, 0.6026, 0.4964], ["O", 0.5518, 0.2222, 0.6617], ["O", 0.729, 0.3266, 0.8746], ["Ti", 0.8585, 0.4112, 0.5545], ["O", 0.7613, 0.5516, 0.5604], ["O", 0.2369, 0.1754, 0.87], ["O", 0.3658, 0.7733, 0.8512], ["Ti", 0.3512, 0.8585, 0.5622], ["Ti", 0.0878, 0.646, 0.916], ["O", 0.8791, 0.1381, 0.6559], ["O", 0.7549, 0.292, 0.5253], ["Ti", 0.122, 0.7996, 0.731], ["N", 0.7493, 0.5094, 0.7313], ["O", 0.0458, 0.0204, 0.9061], ["O", 0.2272, 0.5772, 0.8975], ["O", 0.9988, 0.9306, 0.7451], ["Ti", 0.1167, 0.8891, 0.9217], ["Ti", 0.4747, 0.1589, 0.7098], ["O", 0.7648, 0.9696, 0.9432], ["O", 0.1477, 0.5095, 0.6437], ["Ti", 0.2362, 0.1204, 0.8112]]}, "structure_after_r2scan": {"lattice_angstrom": [[11.592, 0.0, 0.0], [0.0, 11.592, 0.0], [0.0, 0.0, 30.708]], "sites_fractional": [["Ge", 0.0035, 0.9665, 0.4816], ["Ge", 0.2721, 0.2927, 0.4741], ["Ge", 0.0143, 0.5021, 0.4638], ["Ge", 0.2217, 0.6934, 0.4753], ["Ge", 0.5123, 0.9901, 0.4742], ["Ge", 0.7911, 0.3163, 0.4674], ["Ge", 0.5007, 0.4029, 0.5173], ["Ge", 0.7038, 0.73, 0.4832], ["Ge", 0.1349, 0.3777, 0.4205], ["Sn", 0.3755, 0.128, 0.4298], ["Ge", 0.1238, 0.8539, 0.4268], ["Sn", 0.4072, 0.5903, 0.4326], ["Ge", 0.6092, 0.4036, 0.4254], ["Sn", 0.8855, 0.1234, 0.432], ["Ge", 0.6265, 0.8708, 0.4257], ["Sn", 0.8612, 0.6325, 0.429], ["Ge", 0.0059, 0.251, 0.3778], ["Ge", 0.2438, 0.9927, 0.3806], ["Ge", 0.9975, 0.7514, 0.377], ["Ge", 0.2566, 0.5039, 0.3764], ["Ge", 0.5078, 0.2544, 0.3789], ["Ge", 0.7512, 0.9987, 0.3799], ["Ge", 0.4993, 0.748, 0.3794], ["Ge", 0.7449, 0.4991, 0.3758], ["Ge", 0.125, 0.125, 0.3319], ["Ge", 0.375, 0.375, 0.3319], ["Ge", 0.125, 0.625, 0.3319], ["Ge", 0.375, 0.875, 0.3319], ["Ge", 0.625, 0.125, 0.3319], ["Ge", 0.875, 0.375, 0.3319], ["Ge", 0.625, 0.625, 0.3319], ["Ge", 0.875, 0.875, 0.3319], ["Ge", 0.0041, 0.9959, 0.2862], ["Ge", 0.2459, 0.2541, 0.2862], ["Ge", 0.0041, 0.4959, 0.2862], ["Ge", 0.2459, 0.7541, 0.2862], ["Ge", 0.5041, 0.9959, 0.2862], ["Ge", 0.7459, 0.2541, 0.2862], ["Ge", 0.5041, 0.4959, 0.2862], ["Ge", 0.7459, 0.7541, 0.2862], ["Ge", 0.125, 0.375, 0.2375], ["Sn", 0.375, 0.125, 0.2375], ["Ge", 0.125, 0.875, 0.2375], ["Sn", 0.375, 0.625, 0.2375], ["Ge", 0.625, 0.375, 0.2375], ["Sn", 0.875, 0.125, 0.2375], ["Ge", 0.625, 0.875, 0.2375], ["Sn", 0.875, 0.625, 0.2375], ["Ge", 0.0041, 0.2541, 0.1887], ["Ge", 0.2459, 0.9959, 0.1887], ["Ge", 0.0041, 0.7541, 0.1887], ["Ge", 0.2459, 0.4959, 0.1887], ["Ge", 0.5041, 0.2541, 0.1887], ["Ge", 0.7459, 0.9959, 0.1887], ["Ge", 0.5041, 0.7541, 0.1887], ["Ge", 0.7459, 0.4959, 0.1887], ["Ge", 0.125, 0.125, 0.1431], ["Ge", 0.375, 0.375, 0.1431], ["Ge", 0.125, 0.625, 0.1431], ["Ge", 0.375, 0.875, 0.1431], ["Ge", 0.625, 0.125, 0.1431], ["Ge", 0.875, 0.375, 0.1431], ["Ge", 0.625, 0.625, 0.1431], ["Ge", 0.875, 0.875, 0.1431], ["Ge", 0.995, 0.0005, 0.0969], ["Ge", 0.2487, 0.251, 0.0964], ["Ge", 0.999, 0.4949, 0.097], ["Ge", 0.2519, 0.7523, 0.1006], ["Ge", 0.5041, 0.9943, 0.0962], ["Ge", 0.7453, 0.2565, 0.0948], ["Ge", 0.5044, 0.4954, 0.0964], ["Ge", 0.7432, 0.7597, 0.0951], ["Ge", 0.1192, 0.3695, 0.05], ["Sn", 0.3857, 0.1306, 0.0453], ["Ge", 0.1303, 0.8761, 0.0573], ["Sn", 0.3862, 0.6387, 0.0486], ["Ge", 0.6171, 0.3725, 0.045], ["Sn", 0.8685, 0.1273, 0.0419], ["Ge", 0.6137, 0.8716, 0.0437], ["Sn", 0.8648, 0.6186, 0.0467], ["Ge", 0.0327, 0.2289, 0.9967], ["Ge", 0.231, 0.0033, 0.0068], ["Ge", 0.0339, 0.7318, 0.0127], ["Ge", 0.2273, 0.5157, 0.0112], ["Ge", 0.5097, 0.2481, 0.9862], ["Ge", 0.7029, 0.0289, 0.9967], ["Ge", 0.5251, 0.7251, 0.9848], ["Ge", 0.7233, 0.5067, 0.9949], ["O", 0.8783, 0.2195, 0.7758], ["Ti", 0.8104, 0.8536, 0.7446], ["Ti", 0.6319, 0.0214, 0.8046], ["O", 0.2707, 0.8351, 0.6392], ["Ti", 0.1917, 0.6896, 0.6529], ["O", 0.3201, 0.4692, 0.7321], ["O", 0.0217, 0.2625, 0.9401], ["O", 0.7247, 0.7316, 0.7815], ["Ti", 0.2864, 0.328, 0.7523], ["O", 0.7558, 0.3239, 0.6901], ["N", 0.8921, 0.762, 0.604], ["O", 0.819, 0.8946, 0.6844], ["O", 0.9274, 0.9724, 0.6015], ["O", 0.1345, 0.7971, 0.792], ["Ti", 0.2011, 0.0848, 0.7028], ["O", 0.3874, 0.0387, 0.8874], ["O", 0.3885, 0.2193, 0.9475], ["O", 0.7251, 0.7536, 0.5426], ["Ti", 0.8297, 0.6164, 0.5977], ["O", 0.5049, 0.5013, 0.5713], ["O", 0.8879, 0.9069, 0.5127], ["O", 0.5512, 0.6871, 0.8271], ["Ti", 0.193, 0.1, 0.5549], ["O", 0.6314, 0.6171, 0.9743], ["O", 0.6787, 0.6151, 0.6236], ["O", 0.2618, 0.1832, 0.6093], ["O", 0.6105, 0.1365, 0.9733], ["O", 0.0107, 0.7903, 0.9585], ["Ti", 0.5737, 0.3961, 0.8909], ["N", 0.2822, 0.238, 0.7001], ["Ti", 0.6295, 0.1892, 0.5462], ["O", 0.31, 0.6216, 0.8015], ["O", 0.3403, 0.2302, 0.7979], ["O", 0.403, 0.6718, 0.9509], ["N", 0.935, 0.3668, 0.8519], ["O", 0.798, 0.4475, 0.949], ["O", 0.5549, 0.3674, 0.946], ["Ti", 0.3665, 0.8783, 0.6821], ["Ti", 0.8252, 0.8819, 0.5687], ["Ti", 0.9402, 0.8708, 0.6454], ["O", 0.6647, 0.1641, 0.8263], ["O", 0.9268, 0.4626, 0.7606], ["Ti", 0.5149, 0.3579, 0.6199], ["O", 0.4673, 0.8863, 0.5133], ["Ti", 0.8333, 0.6015, 0.7636], ["Ti", 0.337, 0.6265, 0.726], ["O", 0.3557, 0.4138, 0.6231], ["Ti", 0.9858, 0.0899, 0.774], ["O", 0.2247, 0.221, 0.5212], ["O", 0.6772, 0.3641, 0.6176], ["O", 0.6903, 0.1359, 0.5941], ["O", 0.0475, 0.0958, 0.8276], ["O", 0.085, 0.0888, 0.6646], ["Ti", 0.5955, 0.6401, 0.5608], ["N", 0.129, 0.1334, 0.7549], ["Ti", 0.652, 0.925, 0.6628], ["Ti", 0.536, 0.2508, 0.7978], ["O", 0.6756, 0.5438, 0.882], ["N", 0.5344, 0.1073, 0.7649], ["O", 0.306, 0.9854, 0.5665], ["O", 0.1899, 0.6862, 0.7189], ["O", 0.4116, 0.7836, 0.73], ["O", 0.586, 0.9641, 0.8618], ["Ti", 0.032, 0.4419, 0.8085], ["Ti", 0.4442, 0.5693, 0.8201], ["O", 0.2071, 0.9224, 0.7191], ["O", 0.5032, 0.603, 0.7538], ["Ti", 0.7022, 0.4875, 0.6645], ["Ti", 0.5533, 0.7681, 0.7625], ["O", 0.961, 0.5238, 0.575], ["O", 0.7497, 0.7844, 0.8796], ["O", 0.4635, 0.7155, 0.5805], ["O", 0.1504, 0.3586, 0.7852], ["O", 0.0879, 0.3212, 0.6449], ["Ti", 0.9959, 0.1842, 0.6265], ["O", 0.6064, 0.08, 0.5061], ["O", 0.5811, 0.6397, 0.5011], ["O", 0.2297, 0.919, 0.9575], ["O", 0.2895, 0.0025, 0.8112], ["N", 0.1035, 0.7833, 0.8834], ["O", 0.1322, 0.1143, 0.9936], ["O", 0.7014, 0.9108, 0.6078], ["O", 0.3504, 0.4094, 0.4991], ["Ti", 0.8301, 0.471, 0.891], ["Ti", 0.3626, 0.1879, 0.8925], ["O", 0.9172, 0.7256, 0.742], ["Ti", 0.7059, 0.6697, 0.8451], ["O", 0.2557, 0.7723, 0.5232], ["O", 0.6357, 0.0782, 0.682], ["Ti", 0.8026, 0.3513, 0.7456], ["O", 0.5021, 0.2771, 0.5625], ["O", 0.049, 0.1448, 0.576], ["O", 0.2375, 0.6318, 0.5955], ["Ti", 0.4022, 0.9261, 0.8435], ["N", 0.6705, 0.343, 0.7766], ["O", 0.4864, 0.427, 0.8005], ["O", 0.9112, 0.3203, 0.5984], ["O", 0.3721, 0.0398, 0.6932], ["N", 0.9153, 0.3987, 0.4937], ["Ti", 0.8153, 0.2517, 0.8399], ["O", 0.5483, 0.4576, 0.6766], ["O", 0.8734, 0.1492, 0.8749], ["O", 0.8641, 0.5234, 0.649], ["O", 0.4881, 0.2716, 0.8649], ["O", 0.0856, 0.5806, 0.8229], ["Ti", 0.1865, 0.7077, 0.8352], ["O", 0.9431, 0.5808, 0.9042], ["Ti", 0.3737, 0.5833, 0.6086], ["O", 0.4425, 0.5069, 0.8785], ["O", 0.7693, 0.9705, 0.7827], ["O", 0.2939, 0.4547, 0.964], ["Ti", 0.0297, 0.1751, 0.8903], ["O", 0.1233, 0.6194, 0.9838], ["Ti", 0.6622, 0.8942, 0.9081], ["O", 0.4783, 0.3017, 0.7365], ["O", 0.5111, 0.8928, 0.7941], ["O", 0.5586, 0.828, 0.942], ["Ti", 0.5645, 0.4495, 0.7424], ["O", 0.6469, 0.8383, 0.7207], ["O", 0.504, 0.8797, 0.6545], ["Ti", 0.7139, 0.2008, 0.6489], ["O", 0.0619, 0.7983, 0.6707], ["O", 0.1187, 0.0063, 0.5147], ["Ti", 0.2516, 0.2982, 0.6434], ["N", 0.3511, 0.6299, 0.6658], ["O", 0.826, 0.5763, 0.8238], ["Ti", 0.0002, 0.4563, 0.6281], ["Ti", 0.342, 0.5557, 0.9229], ["O", 0.1119, 0.5954, 0.4938], ["O", 0.5164, 0.2332, 0.6533], ["O", 0.7196, 0.3381, 0.8764], ["Ti", 0.854, 0.4036, 0.5509], ["O", 0.7521, 0.5288, 0.5528], ["O", 0.2027, 0.1971, 0.8723], ["O", 0.3304, 0.7987, 0.8547], ["Ti", 0.3627, 0.847, 0.5543], ["Ti", 0.0701, 0.6545, 0.9196], ["O", 0.8554, 0.1474, 0.6543], ["O", 0.7428, 0.2884, 0.5244], ["Ti", 0.0948, 0.823, 0.7357], ["N", 0.7218, 0.5216, 0.7273], ["O", 0.0389, 0.0356, 0.9134], ["O", 0.2067, 0.591, 0.8958], ["O", 0.9716, 0.9396, 0.7479], ["Ti", 0.0996, 0.8969, 0.9261], ["Ti", 0.4814, 0.1528, 0.7085], ["O", 0.7532, 0.9708, 0.9462], ["O", 0.0964, 0.5558, 0.6513], ["Ti", 0.2109, 0.133, 0.8118]]}, "definitions": "The barrier for holes is the channel's valence edge less the insulator's, and that for electrons is the insulator's conduction edge less the channel's. By our own rule, the glass's valence edge passes over one filled level for every 20 anions, which in oxides usually puts it 0.2 to 0.7 eV under the highest, and with nitrogen can put it further. Its conduction edge passes over up to as many empty levels that are spread over fewer than ten atoms.", "notes_on_the_results": {"caveats": ["The channel has next to no gap in this calculation, and any that the real one has would lower the barrier for electrons."]}, "run_times": ["r²SCAN and HSE06 on the channel's crystal in our DFT code (8 atoms): 55 s on 16 vCPUs (Intel Xeon).", "melt, quench and vibrations of the glass with PET-MAD, 6 runs (105 atoms): 2,280 to 2,873 s each on 4 vCPUs (AMD EPYC).", "r²SCAN relaxation of the glass in our DFT code, 6 runs (105 atoms): 161 to 489 s each on 16 vCPUs (AMD EPYC).", "levels of the glass in our DFT code, once with HSE06 and twice with dielectric-dependent PBE0, 6 runs (105 atoms): 326 to 529 s each on 16 vCPUs (AMD EPYC, Intel Xeon).", "melt and quench of the insulator on the channel with PET-MAD, 10 runs (237 atoms): 1,225 to 3,063 s each on 16 vCPUs (AMD EPYC).", "r²SCAN relaxation of the stack in our DFT code, 10 runs (237 atoms): 334 to 935 s each on 16 vCPUs (AMD EPYC, Intel Xeon)."]}